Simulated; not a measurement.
{"formula": "Y3PdSi3", "space_group": "C2/m", "property": "plasma frequency and Fermi velocity", "method": {"name": "r²SCAN", "program": "The DFT code and BoltzTraP2 26.3.1", "known_error": "In our tests on 28 metals, its plasma frequencies missed the measured ones by 13% in the median and were mostly too high, most of all in the magnets Fe and FeSn, at 1.7 and 2.6 times the measured."}, "notes": ["BoltzTraP2 interpolated the bands from 1662 irreducible k-points. The sums over the Fermi surface are at 300 K, without spin–orbit coupling. The plasma frequency is Drude's, unscreened. All electrons are taken to have one mean free path λ, which isn't calculated. Correlations that make electrons heavier are left out."], "structure": {"cell": {"a": 10.522, "b": 4.255, "c": 13.674, "beta": 110.41}, "sites": [["Y", "4i", 0.0283, 0, 0.3774], ["Y", "4i", 0.1037, 0, 0.9231], ["Y", "4i", 0.2434, 0, 0.2261], ["Pd", "4i", 0.2538, 0, 0.5974], ["Si", "4i", 0.3766, 0, 0.4553], ["Si", "4i", 0.3881, 0, 0.9243], ["Si", "4i", 0.4608, 0, 0.7696]], "relaxed_in": "r²SCAN", "starting_structure": "a calculated one from the Alexandria database"}, "values": {"plasma_frequency_eV": 2.33, "rms_fermi_velocity_1e5_m_per_s": 3.12, "resistivity_times_mean_free_path_1e-16_ohm_m2": 30.2, "lowest_plasma_frequency_eV": 2.02, "highest_plasma_frequency_eV": 2.77, "resistivity_times_mean_free_path_along_best_axis_1e-16_ohm_m2": 21.9, "resistivity_times_mean_free_path_along_worst_axis_1e-16_ohm_m2": 39.2}, "ground_state": {"method": "r²SCAN", "program": "dft", "energy_above_hull_meV_per_atom": 0, "magnetic_order": "none"}, "notes_on_the_results": {"notes": ["The plasma frequency is 2.77 eV at 20° from [10−1], 2.13 at 4° from [101] and 2.02 along b, with a root mean square of 2.33. On their own k-mesh, these sums have 0.44 states per eV and atom at the Fermi level.", "The resistivity times λ is 21.9 × 10⁻¹⁶ Ω m² at 16° from [10−1], 35.3 along [101] and 39.2 along b, with a harmonic mean of 30.2."]}, "run_times": {"this_property": ["r²SCAN single point with band energies, 8 runs (14 atoms, 180 k-points): from 13 s (bands at 82 k-points) to 43 s (bands at 831 k-points) on 16 vCPUs (AMD EPYC), summing to 3.8 min.", "BoltzTraP2, band interpolation and Boltzmann transport, 4 runs (14 atoms, 8 bands): from 3 s (82 irreducible k-points) to 21 s (1,662 irreducible k-points) on 4 vCPUs (AMD EPYC), summing to 31 s.", "Together these used 63 vCPU-minutes."]}}